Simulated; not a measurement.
{"material": "ZrS₃ on ZrNCl", "family": "stacked monolayers of unlike semiconductors", "design": {"first": "ZrNCl", "second": "ZrS3"}, "what": "The band offsets of one monolayer on another. The barrier for an electron is the second sheet's conduction edge less the first's, and for a hole the first's valence edge less the second's. Where a sheet's two faces are of different elements, the one named last faces the other sheet. A polar sheet's free structure may be given either way up. No sheet's stability was tested. Structures are Cartesian, in Å.", "method": "Each free sheet is relaxed in r²SCAN+rVV10 within its structure type, after a rough relaxation in PBEsol. Its band edges against the vacuum are HSE06's, with r²SCAN's shift by spin–orbit coupling. A slightly strained common cell, relaxed in r²SCAN+rVV10, adds the dipole that joining makes. It stands for a twisted or incommensurate stack, on which the spacing and binding depend. The sheets' mixing of states and screening of each other are left out, as are excitons, and an alloy is one ordered cell. All is in VASP, without spin polarisation.", "check_against_measurements": {"summary": "No barrier for electrons was scored against a measurement in this family. Five between dichalcogenides of Mo, W or Pt were missed by 0.07 eV on average (Baranowski 2017, Li 2021, Catanzaro 2023, Zhao 2024, Zhang 2025). The one that was found for another sheet, from MoS₂ into BN, is converted from two measurements for holes that disagree (Xing 2020, Huberich 2026), and the calculation is 1.3 eV under their mean. The barrier for holes failed its check, mostly through doubtful measurements that it missed by up to 2.8 eV, as from WSe₂ into SnS₂ (Zribi 2019). It was 0.4 to 0.5 eV too small into BN from three dichalcogenides (Ulstrup 2019, Sushko 2020, Magorrian 2022), and 0.4 too large from MoSe₂ into PbI₂ (Xiao 2020). From WS₂ into GaS it is 0.97 eV, against 0.58 for stoichiometric GaS and 0.92 for a sulphur-poor film (Lu 2021). The least change below is a guess from those misses. No binding energy was checked.", "properties": {"barrier for electrons": {"bar": "unchecked", "least_change_taken_as_resolved": "0.6 eV"}}, "failed": {"barrier for holes": "an error in a change of 1.12 eV, against a bar of 0.35 and 1.07 for predicting no change, mostly through three doubtful measurements among nine"}}, "caution": "Some of these results are doubtful; see the notes after them.", "first": {"name": "ZrNCl", "formula": "ZrNCl", "structure_type": "like β-ZrNCl", "edges_against_the_facing_vacuum_eV": {"r2SCAN": {"valence": -6.923, "conduction": -4.716}, "HSE06": {"valence": -7.365, "conduction": -4.481}, "HSE06_with_spin_orbit_shift": {"valence": -7.365, "conduction": -4.483}}, "edges_in_this_cell's_zone": ["Γ", "K"], "gap_eV": 2.881, "least_direct_gap_eV": 3.187, "vacuum_rise_from_far_to_facing_side_eV": -0.0, "before_relaxing": {"symbols": ["Cl", "Zr", "N", "N", "Zr", "Cl"], "cell": [[3.62, 0.0, 0.0], [-1.81, 3.135012, 0.0], [0.0, 0.0, 20.143708]], "positions": [[1.81, 1.045004, 7.0], [0.0, 0.0, 8.771854], [-0.0, 2.090008, 9.221854], [0.0, 0.0, 10.921854], [-0.0, 2.090008, 11.371854], [1.81, 1.045004, 13.143708]]}, "relaxed": {"symbols": ["Cl", "Zr", "N", "N", "Zr", "Cl"], "cell": [[3.605669, 0.0, 0.0], [-1.802835, 3.122601, 0.0], [0.0, 0.0, 20.232315]], "positions": [[1.802835, 1.040867, 7.0], [0.0, -0.0, 8.803427], [0.0, 2.081734, 9.259078], [0.0, -0.0, 10.973237], [0.0, 2.081734, 11.428889], [1.802835, 1.040867, 13.232315]]}}, "second": {"name": "ZrS3", "formula": "ZrS3", "structure_type": "chains of trigonal prisms, like ZrSe₃", "edges_against_the_facing_vacuum_eV": {"r2SCAN": {"valence": -6.283, "conduction": -4.78}, "HSE06": {"valence": -6.617, "conduction": -4.6}, "HSE06_with_spin_orbit_shift": {"valence": -6.613, "conduction": -4.6}}, "edges_in_this_cell's_zone": ["0.24 Å⁻¹ from Γ", "Γ"], "gap_eV": 2.013, "least_direct_gap_eV": 2.033, "vacuum_rise_from_far_to_facing_side_eV": -0.0, "before_relaxing": {"symbols": ["Zr", "Zr", "S", "S", "S", "S", "S", "S"], "cell": [[3.676942, 0.0, 0.0], [0.0, 5.219255, 0.0], [0.0, 0.0, 19.914611]], "positions": [[2.757707, 0.743109, 11.330891], [0.919236, 3.323566, 8.58372], [0.919236, 4.903999, 12.865038], [0.919236, 0.728393, 9.471279], [2.757707, 3.338282, 10.443332], [0.919236, 1.761316, 12.914611], [2.757707, 2.305359, 7.0], [2.757707, 4.381931, 7.049573]]}, "relaxed": {"symbols": ["Zr", "Zr", "S", "S", "S", "S", "S", "S"], "cell": [[3.635424, 0.0, 0.0], [0.0, 5.155382, 0.0], [0.0, 0.0, 19.916545]], "positions": [[2.726569, 0.718008, 11.340712], [0.908857, 3.298899, 8.575833], [0.908857, 4.837023, 12.907882], [0.908857, 0.720564, 9.472277], [2.726569, 3.296344, 10.444268], [0.908857, 1.74495, 12.916545], [2.726569, 2.271957, 7.0], [2.726569, 4.335267, 7.008663]]}}, "alignment": "type I, with both carriers lowest in ZrS₃", "barriers_from_first_into_second_eV": {"electron": -0.091, "hole": -0.777}, "stack": {"principal_strains": [[0.0051, -0.0056], [0.0057, -0.005]], "spacing_A": 3.365, "rigid_binding_meV_per_A2": 14.11, "rise_of_second_sheet_by_the_dipole_eV": 0.025, "before_relaxing": {"symbols": ["Cl", "Zr", "N", "N", "Zr", "Cl", "Cl", "Zr", "N", "N", "Zr", "Cl", "Cl", "Zr", "N", "N", "Zr", "Cl", "Cl", "Zr", "N", "N", "Zr", "Cl", "Cl", "Zr", "N", "N", "Zr", "Cl", "Cl", "Zr", "N", "N", "Zr", "Cl", "Cl", "Zr", "N", "N", "Zr", "Cl", "Cl", "Zr", "N", "N", "Zr", "Cl", "Cl", "Zr", "N", "N", "Zr", "Cl", "Cl", "Zr", "N", "N", "Zr", "Cl", "Zr", "Zr", "S", "S", "S", "S", "S", "S", "Zr", "Zr", "S", "S", "S", "S", "S", "S", "Zr", "Zr", "S", "S", "S", "S", "S", "S", "Zr", "Zr", "S", "S", "S", "S", "S", "S", "Zr", "Zr", "S", "S", "S", "S", "S", "S", "Zr", "Zr", "S", "S", "S", "S", "S", "S"], "cell": [[6.276815, 0.0, 0.0], [-0.023157, 17.927533, 0.0], [0.0, 0.0, 29.48786]], "positions": [[2.073745, 14.342026, 7.0], [3.117566, 16.13478, 8.803427], [4.166018, 14.342026, 9.259078], [3.117566, 16.13478, 10.973237], [4.166018, 14.342026, 11.428889], [2.073745, 14.342026, 13.232315], [5.214469, 12.549273, 7.0], [-0.018526, 14.342027, 8.803427], [1.029926, 12.549273, 9.259078], [-0.018526, 14.342027, 10.973237], [1.029926, 12.549273, 11.428889], [5.214469, 12.549273, 13.232315], [2.078377, 10.75652, 7.0], [3.122198, 12.549273, 8.803427], [4.170649, 10.75652, 9.259078], [3.122198, 12.549273, 10.973237], [4.170649, 10.75652, 11.428889], [2.078377, 10.75652, 13.232315], [5.2191, 8.963766, 7.0], [-0.013894, 10.75652, 8.803427], [1.034557, 8.963766, 9.259078], [-0.013894, 10.75652, 10.973237], [1.034557, 8.963766, 11.428889], [5.2191, 8.963766, 13.232315], [2.083008, 7.171013, 7.0], [3.126829, 8.963767, 8.803427], [4.17528, 7.171013, 9.259078], [3.126829, 8.963767, 10.973237], [4.17528, 7.171013, 11.428889], [2.083008, 7.171013, 13.232315], [5.223732, 5.37826, 7.0], [-0.009263, 7.171013, 8.803427], [1.039188, 5.37826, 9.259078], [-0.009263, 7.171013, 10.973237], [1.039188, 5.37826, 11.428889], [5.223732, 5.37826, 13.232315], [2.08764, 3.585506, 7.0], [3.131461, 5.37826, 8.803427], [4.179912, 3.585506, 9.259078], [3.131461, 5.37826, 10.973237], [4.179912, 3.585506, 11.428889], [2.08764, 3.585506, 13.232315], [5.228363, 1.792753, 7.0], [-0.004631, 3.585507, 8.803427], [1.04382, 1.792753, 9.259078], [-0.004631, 3.585507, 10.973237], [1.04382, 1.792753, 11.428889], [5.228363, 1.792753, 13.232315], [2.092271, -0.0, 7.0], [3.136092, 1.792753, 8.803427], [4.184543, -0.0, 9.259078], [3.136092, 1.792753, 10.973237], [4.184543, -0.0, 11.428889], [2.092271, -0.0, 13.232315], [5.209837, 16.13478, 7.0], [0.0, 0.0, 8.803427], [1.025294, 16.13478, 9.259078], [0.0, 0.0, 10.973237], [1.025294, 16.13478, 11.428889], [5.209837, 16.13478, 13.232315], [3.49227, 12.45253, 18.147148], [0.356462, 12.450676, 20.912027], [1.606085, 11.55922, 16.579978], [4.538552, 13.94501, 20.015583], [5.586995, 10.958195, 19.043592], [5.370797, 13.351303, 16.571315], [4.754749, 11.551903, 22.48786], [6.431051, 10.356063, 22.479197], [1.403857, 9.464608, 18.147148], [4.544865, 9.462753, 20.912027], [5.794488, 8.571298, 16.579978], [2.45014, 10.957088, 20.015583], [3.498583, 7.970273, 19.043592], [3.282385, 10.363381, 16.571315], [2.666337, 8.56398, 22.48786], [4.342638, 7.368141, 22.479197], [5.592261, 6.476686, 18.147148], [2.456453, 6.474831, 20.912027], [3.706076, 5.583375, 16.579978], [0.361728, 7.969165, 20.015583], [1.410171, 4.982351, 19.043592], [1.193973, 7.375459, 16.571315], [0.577925, 5.576058, 22.48786], [2.254226, 4.380219, 22.479197], [3.503848, 3.488764, 18.147148], [0.36804, 3.486909, 20.912027], [1.617663, 2.595453, 16.579978], [4.550131, 4.981243, 20.015583], [5.598574, 1.994429, 19.043592], [5.382376, 4.387536, 16.571315], [4.766328, 2.588136, 22.48786], [6.442629, 1.392297, 22.479197], [1.415436, 0.500841, 18.147148], [4.556443, 0.498987, 20.912027], [5.782909, 17.535064, 16.579978], [2.461719, 1.993321, 20.015583], [3.487004, 16.93404, 19.043592], [3.293964, 1.399614, 16.571315], [2.654758, 17.527747, 22.48786], [4.33106, 16.331908, 22.479197], [5.580682, 15.440452, 18.147148], [2.444874, 15.438598, 20.912027], [3.694497, 14.547142, 16.579978], [0.350149, 16.932932, 20.015583], [1.398592, 13.946117, 19.043592], [1.182394, 16.339225, 16.571315], [0.566346, 14.539825, 22.48786], [2.242648, 13.343985, 22.479197]]}, "relaxed": {"symbols": ["Cl", "Zr", "N", "N", "Zr", "Cl", "Cl", "Zr", "N", "N", "Zr", "Cl", "Cl", "Zr", "N", "N", "Zr", "Cl", "Cl", "Zr", "N", "N", "Zr", "Cl", "Cl", "Zr", "N", "N", "Zr", "Cl", "Cl", "Zr", "N", "N", "Zr", "Cl", "Cl", "Zr", "N", "N", "Zr", "Cl", "Cl", "Zr", "N", "N", "Zr", "Cl", "Cl", "Zr", "N", "N", "Zr", "Cl", "Cl", "Zr", "N", "N", "Zr", "Cl", "Zr", "Zr", "S", "S", "S", "S", "S", "S", "Zr", "Zr", "S", "S", "S", "S", "S", "S", "Zr", "Zr", "S", "S", "S", "S", "S", "S", "Zr", "Zr", "S", "S", "S", "S", "S", "S", "Zr", "Zr", "S", "S", "S", "S", "S", "S", "Zr", "Zr", "S", "S", "S", "S", "S", "S"], "cell": [[6.276815, 0.0, 0.0], [-0.023157, 17.927533, 0.0], [0.0, 0.0, 29.507807]], "positions": [[2.075221, 14.341238, 7.000186], [3.117024, 16.134294, 8.8032], [4.171388, 14.342342, 9.260173], [3.111914, 16.134717, 10.976274], [4.165478, 14.342339, 11.431476], [2.068214, 14.338403, 13.239032], [5.216153, 12.550923, 7.000215], [6.257464, 14.34151, 8.803925], [1.035152, 12.550746, 9.259651], [6.251604, 14.34191, 10.97546], [1.029553, 12.548775, 11.43012], [5.209248, 12.543856, 13.230514], [2.079946, 10.756204, 7.001667], [3.121304, 12.549233, 8.804146], [4.176262, 10.75753, 9.258957], [3.115261, 12.548918, 10.974762], [4.171048, 10.756301, 11.428108], [2.075181, 10.751232, 13.226737], [5.221075, 8.963541, 7.0], [-0.014422, 10.756845, 8.802566], [1.039354, 8.964232, 9.259078], [-0.019146, 10.75597, 10.972943], [1.035218, 8.963384, 11.427947], [5.214968, 8.965216, 13.223722], [2.084318, 7.171525, 7.001943], [3.125595, 8.963499, 8.804251], [4.180741, 7.171363, 9.258961], [3.120637, 8.963125, 10.972543], [4.175411, 7.171638, 11.42828], [2.085324, 7.17382, 13.228354], [5.225222, 5.377151, 7.000194], [6.266964, 7.170409, 8.80263], [1.044883, 5.378059, 9.259707], [6.262246, 7.16981, 10.97323], [1.040161, 5.379748, 11.429647], [5.223414, 5.38425, 13.231067], [2.089301, 3.58682, 7.000231], [3.130832, 5.377571, 8.803915], [4.185501, 3.586013, 9.260062], [3.125771, 5.376715, 10.97422], [4.179699, 3.584741, 11.431205], [2.089414, 3.590243, 13.235471], [5.229951, 1.792141, 7.001572], [-0.005335, 3.585451, 8.804131], [1.049299, 1.793436, 9.260166], [-0.010757, 3.584375, 10.976044], [1.043558, 1.793361, 11.432389], [5.227988, 1.79169, 13.241973], [2.09427, -0.000219, 7.000033], [3.135417, 1.792866, 8.802951], [4.189623, 0.00071, 9.260383], [3.130308, 1.791414, 10.975716], [4.185382, 0.000588, 11.432383], [2.088486, 0.000768, 13.240629], [5.211172, 16.135628, 7.001912], [-0.001142, -0.000314, 8.804959], [1.030942, 16.135294, 9.260116], [-0.006081, -0.000953, 10.976227], [1.02555, 16.134022, 11.432683], [5.207616, 16.133208, 13.240912], [3.493073, 12.454313, 18.166215], [0.356506, 12.450781, 20.934901], [1.602838, 11.559645, 16.605086], [4.53811, 13.944254, 20.03272], [5.586887, 10.956804, 19.068526], [5.381417, 13.358427, 16.605514], [4.750325, 11.550732, 22.50779], [0.158272, 10.359482, 22.500189], [1.40544, 9.465145, 18.167984], [4.544702, 9.462838, 20.935051], [5.791056, 8.569312, 16.614135], [2.450514, 10.956197, 20.032899], [3.498417, 7.968722, 19.068494], [3.288255, 10.366944, 16.590192], [2.661869, 8.562765, 22.507793], [4.346693, 7.371594, 22.500244], [5.591435, 6.475157, 18.168157], [2.456314, 6.474732, 20.935162], [3.703945, 5.580688, 16.59313], [0.361864, 7.968071, 20.033386], [1.410195, 4.980752, 19.068358], [1.1978, 7.375612, 16.601535], [0.573459, 5.574842, 22.507802], [2.258234, 4.383593, 22.500204], [3.502964, 3.488111, 18.165242], [0.367749, 3.486856, 20.934733], [1.609984, 2.588058, 16.606909], [4.5495, 4.980066, 20.032778], [5.598276, 1.992824, 19.068455], [5.387834, 4.386428, 16.598244], [4.761884, 2.58694, 22.507807], [0.169871, 1.395727, 22.500197], [1.416752, 0.499549, 18.165143], [4.556261, 0.49898, 20.934737], [5.781848, 17.536413, 16.597802], [2.462002, 1.992137, 20.032455], [3.486909, 16.932611, 19.06802], [3.30002, 1.403444, 16.588217], [2.650323, 17.526598, 22.507793], [4.335097, 16.33532, 22.500241], [5.580589, 15.443195, 18.165947], [2.444777, 15.438727, 20.934853], [3.694125, 14.54631, 16.595031], [0.350296, 16.931989, 20.032486], [1.398818, 13.944889, 19.068477], [1.186753, 16.340279, 16.588734], [0.561852, 14.538643, 22.507752], [2.246634, 13.347396, 22.500275]]}}, "notes_on_the_results": {"warnings": ["One barrier is too near zero for this method to settle the type of alignment."]}, "run_times": ["r²SCAN+rVV10 relaxation of a free sheet in VASP, on 9×9 k-points (6 atoms): 599 s on 16 vCPUs (AMD EPYC).", "r²SCAN and HSE06 bands of a free sheet in VASP, on 18×18 k-points (6 atoms): 616 s on 16 vCPUs (AMD EPYC).", "r²SCAN bands of a free sheet with spin–orbit coupling in VASP, on 36×36 k-points (6 atoms): 454 s on 16 vCPUs (AMD EPYC).", "r²SCAN+rVV10 relaxation of a free sheet in VASP, on 9×6 k-points (8 atoms): 1,529 s on 16 vCPUs (AMD EPYC).", "r²SCAN and HSE06 bands of a free sheet in VASP, on 14×10 k-points (8 atoms): 818 s on 60 vCPUs (Intel Xeon).", "r²SCAN bands of a free sheet with spin–orbit coupling in VASP, on 14×10 k-points (8 atoms): 204 s on 60 vCPUs (Intel Xeon).", "r²SCAN+rVV10 search for the stack's spacing in VASP, on 4×2 k-points (108 atoms): 2,230 s on 60 vCPUs (AMD EPYC).", "r²SCAN+rVV10 relaxation of the stack in VASP, on 4×2 k-points (108 atoms): 13,759 s on 60 vCPUs (AMD EPYC).", "r²SCAN+rVV10 energy and dipole of the stack in VASP, on 4×2 k-points (108 atoms): 1,727 s on 60 vCPUs (AMD EPYC).", "r²SCAN+rVV10 energy and dipole of the stack's lower sheet in VASP, on 4×2 k-points (60 atoms): 2,112 s on 60 vCPUs (AMD EPYC).", "r²SCAN+rVV10 energy and dipole of the stack's upper sheet in VASP, on 4×2 k-points (48 atoms): 702 s on 60 vCPUs (AMD EPYC)."]}